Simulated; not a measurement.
{"formula": "BaSnH2Cl8", "space_group": "P-1", "property": "electric field gradients and quadrupole couplings", "method": {"name": "r²SCAN+rVV10", "program": "dft", "known_error": "In our tests on 74 crystals, 83 quadrupole couplings of various elements lay typically 10% from the measured ones, and within 25% four times in five, though small ones can be far off."}, "notes": ["The gradients are for atoms at rest. Vzz is the tensor's principal value of largest size. A coupling is the size of eQVzz/h, for the isotope's tabulated quadrupole moment Q (Stone, IAEA, INDC(NDS)-0833, 2021). A site's number counts its element's sites in the structure's order.", "Spin–orbit coupling is left out, which can move the gradients at and beside Sn. In our tests it moved some heavy elements' by next to nothing, and Bi's in Bi₂Se₃ by over half.", "Our tests had no ²H.", "The remaining notes are on the crystal's structure and ground state.", "The gap of a halide in r²SCAN+rVV10 is typically 25 to 35% too narrow, by our tests."], "structure": {"cell": {"a": 6.083, "b": 6.598, "c": 8.601, "alpha": 82.53, "beta": 66.31, "gamma": 77.48}, "sites": [["Ba", "1a", 0, 0, 0], ["Sn", "1b", 0, 0, 0.5], ["H", "2i", 0.2817, 0.588, 0.7296], ["Cl", "2i", 0.2268, 0.1398, 0.6267], ["Cl", "2i", 0.224, 0.6531, 0.5142], ["Cl", "2i", 0.304, 0.0602, 0.2063], ["Cl", "2i", 0.3036, 0.5434, 0.8797]], "relaxed_in": "r²SCAN+rVV10", "starting_structure": "a calculated one from the Alexandria database"}, "values": {"sites": {"Ba": {"Vzz_1e21_V_per_m2": -11.3, "asymmetry": 0.09, "isotope": "137Ba", "quadrupole_coupling_size_MHz": 64.3, "highest_NQR_line_MHz": 32.2}, "Sn": {"Vzz_1e21_V_per_m2": 6.83, "asymmetry": 0.77}, "H": {"Vzz_1e21_V_per_m2": 1.63, "asymmetry": 0.05, "isotope": "2H", "quadrupole_coupling_size_MHz": 0.113, "highest_NQR_line_MHz": 0.086}, "Cl1": {"Vzz_1e21_V_per_m2": 16.8, "asymmetry": 0.25, "Vzz_axis": "towards a neighbouring Sn", "isotope": "35Cl", "quadrupole_coupling_size_MHz": 33.3, "highest_NQR_line_MHz": 16.8}, "Cl2": {"Vzz_1e21_V_per_m2": 18.6, "asymmetry": 0.42, "Vzz_axis": "at 63° to the line to its nearest atom, an H", "isotope": "35Cl", "quadrupole_coupling_size_MHz": 36.7, "highest_NQR_line_MHz": 18.9}, "Cl3": {"Vzz_1e21_V_per_m2": 14.7, "asymmetry": 0.31, "Vzz_axis": "towards a neighbouring Sn", "isotope": "35Cl", "quadrupole_coupling_size_MHz": 29.0, "highest_NQR_line_MHz": 14.7}, "Cl4": {"Vzz_1e21_V_per_m2": 24.6, "asymmetry": 0.23, "Vzz_axis": "towards a neighbouring H", "isotope": "35Cl", "quadrupole_coupling_size_MHz": 48.5, "highest_NQR_line_MHz": 24.5}}}, "ground_state": {"method": "r²SCAN+rVV10", "program": "dft", "energy_above_hull_meV_per_atom": 53, "magnetic_order": "none"}, "notes_on_the_results": {"notes": ["By Löwdin's projections, Cl1's p orbital along the axis of Vzz holds 1.62 electrons, and the two across it 1.90 each on average; Cl2's p orbital along the axis of Vzz holds 1.58 electrons, and the two across it 1.91 each on average; Cl4's p orbital along the axis of Vzz holds 1.45 electrons, and the two across it 1.94 each on average. These counts move charge from anions to cations, so they compare only between sites with like neighbours, and to about 0.03 electron. In our tests such counts followed large changes of a gradient, but not always those of about 10%."]}, "run_times": {"this_property": ["r²SCAN+rVV10 single point with electric field gradients (12 atoms, 144 k-points): 19 s on 16 vCPUs (Intel Xeon).", "r²SCAN+rVV10 single point (12 atoms, 144 k-points): 16 s on 16 vCPUs (Intel Xeon).", "Together these used 9.3 vCPU-minutes."]}}